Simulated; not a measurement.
{"formula": "La2InF2", "space_group": "I4/mmm", "property": "optical response and colour of a metal", "method": {"name": "r²SCAN", "program": "dft", "known_error": "In our tests on 21 metals, its reflectance near 633 nm missed the measured one by 4 percentage points in the median, but by 19 to 28 in copper, TiN and AuAl₂, and in an earlier test by 38 in VN."}, "notes": ["The spectrum is that of independent particles, without local fields or spin–orbit coupling. The free electrons' damping isn't calculated, but taken as 0.1 eV. The transitions between bands are smeared by 0.1 eV, and their lifetimes, which would smooth peaks and dips, are left out.", "A reflectance is a flat surface's at normal incidence, and the colour is that of its mirror reflection in daylight. They and ε are means over polarisations. The film is free-standing and has that mean ε, and the sunlight is AM1.5G. The sphere is far smaller than the wavelength, and a value for a range is a mean over photon energy. The dip is the lowest clear local minimum from 390 to 750 nm, and its place is only rough.", "r²SCAN misplaces the f levels of La, so the transitions from or to them are unreliable.", "The lowest plasmon is taken as the first energy at which ε₁ rises through zero with an ε₂ under 2, or under 5 if that zero is sharp. The strongest peak of energy loss can lie far higher."], "structure": {"cell": {"a": 3.966, "c": 14.385}, "sites": [["La", "4e", 0, 0, 0.3614], ["In", "2a", 0, 0, 0], ["F", "4d", 0, 0.5, 0.25]], "relaxed_in": "r²SCAN", "starting_structure": "a calculated one from the Alexandria database"}, "values": {"unscreened_plasma_energy_of_free_electrons_eV": 2.82, "least_unscreened_plasma_energy_over_polarisations_eV": 1.14, "polarisation_of_plasmon_and_onset": "across c", "lowest_plasmon_eV": 7.42, "interband_onset_eV": null, "reflectance_percent": {"450 nm": 39, "550 nm": 36, "633 nm": 32, "650 nm": 31}, "permittivity_at_633_nm": {"ε1": 6.0, "ε2": 7.7}, "dip_in_reflectance": {"wavelength_nm": 670, "reflectance_percent": 30}, "interband_ε2": {"0.5 eV": 4.5, "0.75 eV": 3.7, "1 eV": 14, "1.25 eV": 11, "1.5 eV": 8.7, "2 eV": 8.0, "3 eV": 9.1, "5 eV": 5.8}, "colour_CIELAB": {"L*": 66, "a*": -3, "b*": -5, "C*": 6}, "sunlight_absorbed_by_an_opaque_piece_percent": 61, "daylight_through_a_10_nm_film_percent": 42, "width_of_hyperbolic_range_eV": 0.33, "absorption_of_a_small_sphere_in_water_um2_per_um3": {"400 to 700 nm": 18, "700 to 1350 nm": 9.1}, "mean_interband_ε2_from_800_to_2500_nm": 8.6}, "ground_state": {"method": "r²SCAN", "program": "dft", "energy_above_hull_meV_per_atom": 28, "magnetic_order": "none"}, "notes_on_the_results": {"notes": ["The free electrons' plasma energy is 2.82 eV (3.4 across c and 1.1 along c). The plasmon is given for light polarised across c, where the crystal conducts best. That polarisation's ε₁ first rises through zero at 0.77 eV, but with an ε₂ of 7.2 that is too damped to count as a plasmon. The lowest zero that is sharp, or has little loss, is the plasmon at 7.42 eV. By axis, the lowest plasmons are: 7.42 eV (a zero at 0.77 eV is too damped) across c and 6.40 eV (a zero at 0.30 eV is too damped) along c.", "Up to 8 eV, the mean ε₂ of the transitions between bands has local peaks of 13 at 1.1 eV, 11 at 2.5 eV and 7.5 at 4.6 eV. For light polarised across c, the ε₂ of the transitions between bands is already over 1 at 0.3 eV, the lowest energy that is looked at, so no onset is given. A clear window, in which it stays under 1 just above the plasmon, is looked for only where the plasmon lies under 5 eV.", "Between 0.5 and 5 eV, a small sphere of it in water absorbs with its most prominent peak at 3.88 eV, where its cross-section for each volume is 51 μm² per μm³ and ε is −0.35 + 4.6i for the polarisation that absorbs most. By 5 eV that cross-section has risen further, to 73. The sphere's plasmon needs ε₁ near −3.5 and a small ε₂.", "From 0.38 eV to 0.71 eV the crystal is hyperbolic: ε₁ is negative for one polarisation and positive for another, and in both larger in size than ε₂. The loss matters least at 0.45 eV, where ε is −47 + 19i across c and 7.0 + 2.7i along c. Its lower end is set by the positive ε₁, and just beyond it ε is 4.0 + 4.0i along c. Its upper end is set by the negative ε₁, and just beyond it ε is −5.4 + 6.0i across c."]}, "run_times": {"this_property": ["r²SCAN single point with independent-particle optics (5 atoms, 512 k-points, 82 bands, k·p interpolation between the k-points): 67 s on 4 vCPUs (Intel Xeon)."]}}